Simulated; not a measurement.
{"formula": "K3Nd3P4S16", "space_group": "C2/c", "property": "Bader charges", "method": {"name": "r²SCAN+rVV10, with Bader's analysis of the density", "program": "our DFT code", "known_error": "In our tests on ten compounds of lanthanides with 4f in the core, our DFT code's charge on the lanthanide was 0.03 to 0.08 e higher than VASP's, and no other element's differed by more."}, "notes": ["A Bader charge is not an oxidation state: in a salt it's usually smaller, and in an alloy it also counts how the atoms share the space.", "Our own script averages the atoms' charges, and gives any maximum of the density on a bond between two like atoms of a non-metal or metalloid to those atoms.", "The remaining notes are on the crystal's structure and ground state.", "Nd is calculated as trivalent, with its 4f electrons held in the core, so their moment and levels are left out. Its PAW file is pslibrary's, regenerated with an added f projector that was set by agreement with VASP.", "The gap in r²SCAN+rVV10 is usually too narrow, but the 4f levels that are left out, above all Pr's and Tb's, can really lie inside a wide gap, and make the real one narrower still."], "values": {"mean_charges_e": {"K": 0.85, "Nd": 1.98, "P": 1.59, "S": -0.93}, "mean_basin_volumes_Å3": {"K": 21.3, "Nd": 18.7, "P": 10.0, "S": 31.2}}, "structure": {"cell": {"a": 16.202, "b": 11.626, "c": 14.662, "beta": 90.22}, "sites": [["K", "4a", 0, 0, 0], ["K", "8f", 0.2104, 0.179, 0.3392], ["Nd", "4e", 0, 0.7498, 0.25], ["Nd", "8f", 0.13, 0.3815, 0.0134], ["P", "8f", 0.0831, 0.3141, 0.5221], ["P", "8f", 0.1849, 0.1454, 0.8589], ["S", "8f", 0.0105, 0.2611, 0.4159], ["S", "8f", 0.0204, 0.4335, 0.6029], ["S", "8f", 0.0927, 0.0473, 0.806], ["S", "8f", 0.1121, 0.1808, 0.6049], ["S", "8f", 0.1608, 0.3156, 0.8263], ["S", "8f", 0.1859, 0.3926, 0.4735], ["S", "8f", 0.1853, 0.1314, 0.9984], ["S", "8f", 0.2031, 0.3999, 0.1912]], "relaxed_in": "r²SCAN+rVV10", "starting_structure": "a measured one from the Crystallography Open Database"}, "ground_state": {"method": "r²SCAN+rVV10", "program": "our DFT code", "energy_above_hull_meV_per_atom": 0, "magnetic_order_without_4f_moments": "none"}, "notes_on_the_results": {"notes": ["The basins leave out 5% of the cell, where the density is under 0.001 electrons per bohr³."]}, "run_times": {"this_property": ["Our DFT code, r²SCAN+rVV10 single point with Bader charges (52 atoms, 32 k-points): 63 s on 16 vCPUs (AMD EPYC)."]}}